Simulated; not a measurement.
{"formula": "TiMnGa", "space_group": "P6_3/mmc", "property": "magnetic moments under pressure", "method": {"name": "r²SCAN, from cells of slightly less and more volume with the shape and atoms relaxed, at 0 K", "program": "dft", "known_error": "In our tests of r²SCAN on three strongly magnetic metals, the net moment's fall with pressure was within 12% of the measured one in two of them, but three times too small in YFe₂, and in 29 crystals whose d ln m/d ln V was 1 or more, another meta-GGA found no magnetic order in half, and typically differed by a factor of two in the rest."}, "notes": ["r²SCAN can give V, Cr or Mn moments that are too large, or that the real metal lacks, and may then make it far too soft. In one test, on ten metals in which a third or more of the atoms were of those elements and had at least 1 μB, three bulk moduli were 24 to 43% below the measured ones, and the rest within 18%.", "The remaining notes are on the crystal's structure and ground state.", "r²SCAN can give a metal moments that are too large, or that the real one lacks, and can choose the wrong order.", "r²SCAN's large moments on Mn made several metals' volumes over 5% too large in our tests."], "values": {"log_moment_slope_with_log_volume": 1.02, "hydrostatic_bulk_modulus_GPa": 106}, "structure": {"cell": {"a": 4.362, "c": 5.471}, "sites": [["Ti", "2a", 0, 0, 0], ["Mn", "2c", "1/3", "2/3", 0.25], ["Ga", "2d", "1/3", "2/3", 0.75]], "relaxed_in": "r²SCAN", "starting_structure": "a calculated one from the Alexandria database"}, "ground_state": {"method": "r²SCAN", "program": "dft", "energy_above_hull_meV_per_atom": 0, "magnetic_order": "ferrimagnetic"}, "notes_on_the_results": {"notes": ["With 2% less and more volume (steps of 0.02 in ln V), and the shape and atoms relaxed, in the same magnetic order, the pressure changes by +2.20 and −2.04 GPa, which is a bulk modulus of 106 GPa. Each 1% of volume changes a by 0.30% and c by 0.41%.", "The integral of the spin density's size, which is 1.68 μB per atom, changes by −2.06% when squeezed and by +2.00% when stretched, so d ln m/d ln V is 1.02. The net moment changes by −0.015 and +0.011 μB per formula unit."]}, "run_times": {"this_property": ["r²SCAN relaxation in a fixed cell, 5 runs (6 atoms, 1,296 k-points, spin-polarised, 1 step): 6 to 12 s each on 16 vCPUs, summing to 48 s."]}}